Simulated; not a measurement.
{"formula": "Sc2Ru12P7", "space_group": "P-6", "property": "optical response and colour of a metal", "method": {"name": "r²SCAN", "program": "dft", "known_error": "In our tests on 21 metals, its reflectance near 633 nm missed the measured one by 4 percentage points in the median, but by 19 to 28 in copper, TiN and AuAl₂, and in an earlier test by 38 in VN."}, "notes": ["The spectrum is that of independent particles, without local fields or spin–orbit coupling. The free electrons' damping isn't calculated, but taken as 0.1 eV. The transitions between bands are smeared by 0.1 eV, and their lifetimes, which would smooth peaks and dips, are left out.", "A reflectance is a flat surface's at normal incidence, and the colour is that of its mirror reflection in daylight. They and ε are means over polarisations. The film is free-standing and has that mean ε, and the sunlight is AM1.5G. The sphere is far smaller than the wavelength, and a value for a range is a mean over photon energy.", "The lowest plasmon is taken as the first energy at which ε₁ rises through zero with an ε₂ under 2, or under 5 if that zero is sharp. The strongest peak of energy loss can lie far higher. Over 8 eV ε₁ often grazes zero, so the plasmon can be many eV wide, and another zero could have counted. Its energy hasn't been tested against measurement."], "values": {"unscreened_plasma_energy_of_free_electrons_eV": 2.03, "least_unscreened_plasma_energy_over_polarisations_eV": 1.35, "polarisation_of_plasmon_and_onset": "along c", "lowest_plasmon_eV": 22.39, "interband_onset_eV": null, "reflectance_percent": {"450 nm": 52, "550 nm": 54, "633 nm": 54, "650 nm": 54}, "permittivity_at_633_nm": {"ε1": 7.5, "ε2": 26}, "interband_ε2": {"0.5 eV": 38, "0.75 eV": 40, "1 eV": 30, "1.25 eV": 32, "1.5 eV": 30, "2 eV": 25, "3 eV": 18, "5 eV": 12}, "colour_CIELAB": {"L*": 78, "a*": 0, "b*": 1, "C*": 1}, "sunlight_absorbed_by_an_opaque_piece_percent": 45, "daylight_through_a_10_nm_film_percent": 18, "width_of_hyperbolic_range_eV": 0.0, "absorption_of_a_small_sphere_in_water_um2_per_um3": {"400 to 700 nm": 11, "700 to 1350 nm": 3.6}, "mean_interband_ε2_from_800_to_2500_nm": 34}, "structure": {"cell": {"a": 9.29, "c": 3.889}, "sites": [["Sc", "1a", 0, 0, 0], ["Sc", "1d", "1/3", "2/3", 0.5], ["Ru", "3j", 0.0933, 0.4016, 0], ["Ru", "3j", 0.3927, 0.2241, 0], ["Ru", "3k", 0.0594, 0.7791, 0.5], ["Ru", "3k", 0.5445, 0.1254, 0.5], ["P", "1e", "2/3", "1/3", 0], ["P", "3j", 0.0941, 0.643, 0], ["P", "3k", 0.2642, 0.0511, 0.5]], "relaxed_in": "r²SCAN", "starting_structure": "a calculated one from the Materials Project"}, "ground_state": {"method": "r²SCAN", "program": "dft", "energy_above_hull_meV_per_atom": 0, "magnetic_order": "none"}, "notes_on_the_results": {"notes": ["The DFT code found the electrons' ground state again for the spectrum, with its own PAW datasets, at the structure that an earlier build had relaxed. The spectrum's ε₁ includes, at each photon energy, the part from the empty bands above those that are summed, and from the atoms' cores where their datasets allow that.", "The free electrons' plasma energy is 2.03 eV (1.3 across c and 2.9 along c). The plasmon is given for light polarised along c, where the crystal conducts best. That polarisation's ε₁ first rises through zero at 0.55 eV, but with an ε₂ of 38 that is too damped to count as a plasmon. The lowest zero that is sharp, or has little loss, is the plasmon at 22.39 eV.", "For light polarised along c, the ε₂ of the transitions between bands is already over 1 at 0.3 eV, the lowest energy that is looked at, so no onset is given. A clear window, in which it stays under 1 just above the plasmon, is looked for only where the plasmon lies under 5 eV.", "The absorption of a small sphere of it in water has no strong, clear peak between 0.5 and 5 eV, but rises to 42 μm² per μm³ by 5 eV. The sphere's plasmon needs ε₁ near −3.5 and a small ε₂.", "From 6.95 eV to 8 eV, the highest that is looked at, ε₁ is negative for one polarisation and positive for another, and that is the widest of several such stretches. But to count as hyperbolic it has to be larger in size than ε₂ in both, and no such range is 0.05 eV wide. Within that stretch it comes nearest at 7.44 eV, where ε is −1.0 + 5.8i across c and 0.55 + 6.5i along c.", "ε₁ only grazes zero at the plasmon of 22.39 eV, so a small change in ε₁ would remove that crossing. At energies just above the plasmon it stays under 0.01, and it turns negative again at 22.58 eV. Its widest positive stretch after that is from 22.79 eV to the spectrum's end, at 24.00 eV."]}, "run_times": {"this_property": ["r²SCAN single point with independent-particle optics (21 atoms, 275 k-points, 161 empty bands, k·p interpolation between the k-points): 95 s on 16 vCPUs (Intel Xeon)."]}}